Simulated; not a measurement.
{"formula": "ZrPtCuZn", "space_group": "F-43m", "property": "relaxed structure and formation energy", "method": {"name": "r²SCAN", "program": "dft", "known_error": "On alloys and other crystals with few anions or none in our tests, it missed measured formation enthalpies by 0.05 eV per atom and volumes by 1.5% on average. Its competing phases and elements may have used any of our builds. Put on one zero, their energies agreed within 0.13 meV per atom in nine of ten, but about one magnetic run in fifty ended in another state."}, "notes": ["A learned potential took the relaxation's first steps, and DFT finished it. No distortion of lower symmetry was looked for, except any that an order of spins or orbitals brings, so the crystal may be unstable against one.", "The values with spin–orbit coupling rest on a further run, with no atom moved. All the others leave it out.", "The hull is built from a list of measured and predicted phases of these elements, in the same method. Most of those were relaxed by a learned potential and then loosely by DFT, which in a few left the potential's cell as it was.", "In our tests the cohesive energies of 22 transition metals missed by 0.4 eV per atom on average, and a compound carries its elements' errors in proportion.", "The states at the Fermi level are averaged over about 0.1 eV.", "The formation energy is relative to ω-Zr (lower in r²SCAN than its usual form), fcc Pt, fcc Cu and hcp Zn.", "Our list of phases has no other structure of this formula, so none was compared."], "values": {"formation_energy_eV_per_atom": -0.595, "energy_above_hull_meV_per_atom": 96, "cohesive_energy_eV_per_atom": 4.78, "band_gap_eV": 0.0, "states_at_fermi_level_per_eV_per_atom": 0.59, "unenhanced_sommerfeld_coefficient_mJ_per_K2_per_mol_of_atoms": 1.4, "density_g_per_cm3": 10.95, "volume_Å3_per_atom": 15.74, "magnetic_order": "none", "formation_energy_with_spin_orbit_eV_per_atom": -0.587, "band_gap_with_spin_orbit_eV": 0.0, "states_at_fermi_level_with_spin_orbit_per_eV_per_atom": 0.59, "dimensions_of_bonding": 3, "is_polar": false, "nearest_neighbours_Å": {"Pt–Zn": 2.73, "Zr–Cu": 2.73}, "neighbours": {"Zr": "4 Cu at 2.73 Å, 4 Pt at 2.73 Å and 6 Zn at 3.16 Å", "Pt": "4 Zn at 2.73 Å, 4 Zr at 2.73 Å and 6 Cu at 3.16 Å", "Cu": "4 Zr at 2.73 Å, 4 Zn at 2.73 Å and 6 Pt at 3.16 Å", "Zn": "4 Pt at 2.73 Å, 4 Cu at 2.73 Å and 6 Zr at 3.16 Å"}, "lowest_mixture_of_other_formulas": [{"formula": "ZrPtZn", "space_group": "Cmcm", "share_of_atoms": 0.643, "formation_energy_eV_per_atom": -0.914, "structure_is_from": "Alexandria"}, {"formula": "ZrPtCu4", "space_group": "F-43m", "share_of_atoms": 0.214, "formation_energy_eV_per_atom": -0.433, "structure_is_from": "Alexandria"}, {"formula": "Cu3Zn", "space_group": "Pm-3m", "share_of_atoms": 0.143, "formation_energy_eV_per_atom": -0.076, "structure_is_by_analogy": true}], "energy_above_that_mixture_meV_per_atom": 96}, "structure": {"cell": {"a": 6.315}, "sites": [["Zr", "4a", 0, 0, 0], ["Pt", "4c", 0.25, 0.25, 0.25], ["Cu", "4d", 0.75, 0.75, 0.75], ["Zn", "4b", 0.5, 0.5, 0.5]], "relaxed_in": "r²SCAN", "before_relaxation": {"source": "a calculated one from the Open Quantum Materials Database", "space_group": "F-43m", "cell": {"a": 6.364}, "sites": [["Zr", "4a", 0, 0, 0], ["Pt", "4c", 0.25, 0.25, 0.25], ["Cu", "4d", 0.75, 0.75, 0.75], ["Zn", "4b", 0.5, 0.5, 0.5]]}}, "notes_on_the_results": {"notes": ["No lower state came from starting with parallel or opposed spins."]}, "run_times": {"relaxation_and_ground_state": ["The learned potential PET-MAD, first guess at the structure, which DFT may not use (4 atoms): 11 s on 4 vCPUs (Intel Xeon).", "r²SCAN single point, 7 runs: from 5 s (4 atoms, 8×8×8 k-mesh, light settings) to 12 s (8 atoms, 256 k-points, spin-polarised, light settings) on 4 vCPUs (AMD EPYC), summing to 53 s.", "r²SCAN relaxation, 2 runs (4 atoms): 8 s (9×9×9 k-mesh, 4 steps) and 15 s (15×15×15 k-mesh, 3 steps) on 4 vCPUs (AMD EPYC).", "r²SCAN single point with band energies (4 atoms, 9×9×9 k-mesh, bands at 132 k-points): 8 s on 4 vCPUs (AMD EPYC).", "r²SCAN single point with density of states (4 atoms, 13×13×13 k-mesh): 9 s on 4 vCPUs (AMD EPYC).", "r²SCAN+SOC single point with density of states (4 atoms, 13×13×13 k-mesh): 13 s on 16 vCPUs (AMD EPYC).", "Together these used 10 vCPU-minutes."]}}